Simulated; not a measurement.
{"formula": "Pd3Pt12Zn", "space_group": "P4/mmm", "property": "magnetic moments under pressure", "method": {"name": "r²SCAN, from cells of slightly less and more volume with the shape and atoms relaxed, at 0 K", "program": "dft", "known_error": "In our tests of r²SCAN on three strongly magnetic metals, the net moment's fall with pressure was within 12% of the measured one in two of them, but three times too small in YFe₂, and in 29 crystals whose d ln m/d ln V was 1 or more, another meta-GGA found no magnetic order in half, and typically differed by a factor of two in the rest."}, "notes": ["The values leave out spin–orbit coupling."], "caution": "The crystal's structure or ground state is in some doubt; see the notes after the results.", "values": {"log_moment_slope_with_log_volume": 8.29, "hydrostatic_bulk_modulus_GPa": 245}, "structure": {"cell": {"a": 3.918, "c": 15.703}, "sites": [["Pd", "1a", 0, 0, 0], ["Pd", "2g", 0, 0, 0.2509], ["Pt", "1c", 0.5, 0.5, 0], ["Pt", "1d", 0.5, 0.5, 0.5], ["Pt", "2h", 0.5, 0.5, 0.2521], ["Pt", "4i", 0, 0.5, 0.1253], ["Pt", "4i", 0, 0.5, 0.3783], ["Zn", "1b", 0, 0, 0.5]], "relaxed_in": "r²SCAN", "starting_structure": "a calculated one from the Alexandria database"}, "ground_state": {"method": "r²SCAN", "program": "dft", "energy_above_hull_meV_per_atom": 2, "magnetic_order": "ferromagnetic", "kind_of_order_is_decided_in_this_method": false}, "notes_on_the_results": {"notes": ["With 2% less and more volume (steps of 0.02 in ln V), and the shape and atoms relaxed, in the same magnetic order, the pressure changes by +5.18 and −4.63 GPa, which is a bulk modulus of 245 GPa. Each 1% of volume changes a by 0.33% and c by 0.33%.", "The integral of the spin density's size, which is 0.12 μB per atom, changes by −16.16% when squeezed and by +16.99% when stretched, so d ln m/d ln V is 8.29. The net moment changes by −0.270 and +0.282 μB per formula unit.", "The remaining notes are on the crystal's structure and ground state.", "The magnetic order is undecided, since the lowest states are too close to rank with confidence. DFT often gives a metal weak moments that the real one lacks, so this one's may not be real.", "The moments vanish in a run with spin–orbit coupling, so the magnetic order that is given may exist only without it."]}, "run_times": {"this_property": ["r²SCAN relaxation in a fixed cell, 7 runs (16 atoms, 392 k-points, spin-polarised): from 24 s (1 step) to 88 s (3 steps) on 16 vCPUs, summing to 6.3 min."]}}